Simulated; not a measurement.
{"formula": "MnNi2Zn2", "space_group": "C2/m", "property": "optical response and colour of a metal", "method": {"name": "r²SCAN", "program": "dft", "known_error": "In our tests on 21 metals, its reflectance near 633 nm missed the measured one by 4 percentage points in the median, but by 19 to 28 in copper, TiN and AuAl₂, and in an earlier test by 38 in VN."}, "notes": ["The spectrum is that of independent particles, without local fields or spin–orbit coupling. The free electrons' damping isn't calculated, but taken as 0.1 eV. The transitions between bands are smeared by 0.1 eV, and their lifetimes, which would smooth peaks and dips, are left out.", "A reflectance is a flat surface's at normal incidence, and the colour is that of its mirror reflection in daylight. They and ε are means over polarisations. The film is free-standing and has that mean ε, and the sunlight is AM1.5G. The sphere is far smaller than the wavelength, and a value for a range is a mean over photon energy.", "These are the figures of the magnetic order that is given, and can change much with that order. The plasma energy and colour can be far off if the moments are false.", "The lowest plasmon is taken as the first energy at which ε₁ rises through zero with an ε₂ under 2, or under 5 if that zero is sharp. The strongest peak of energy loss can lie far higher. Over 8 eV ε₁ often grazes zero, so the plasmon can be many eV wide, and another zero could have counted. Its energy hasn't been tested against measurement.", "The remaining notes are on the crystal's structure and ground state.", "r²SCAN can give a metal moments that are too large, or that the real one lacks, and can choose the wrong order."], "structure": {"cell": {"a": 7.833, "b": 3.718, "c": 5.516, "beta": 130.89}, "sites": [["Mn", "2a", 0, 0, 0], ["Ni", "4i", 0.4054, 0, 0.203], ["Zn", "4i", 0.1996, 0, 0.6131]], "relaxed_in": "r²SCAN", "starting_structure": "a calculated one from the Alexandria database"}, "values": {"unscreened_plasma_energy_of_free_electrons_eV": 6.12, "least_unscreened_plasma_energy_over_polarisations_eV": 5.9, "polarisation_of_plasmon_and_onset": "none, as they are those of the mean ε", "lowest_plasmon_eV": 13.74, "interband_onset_eV": null, "reflectance_percent": {"450 nm": 53, "550 nm": 53, "633 nm": 55, "650 nm": 55}, "permittivity_at_633_nm": {"ε1": -2.5, "ε2": 18}, "interband_ε2": {"0.5 eV": 25, "0.75 eV": 17, "1 eV": 17, "1.25 eV": 20, "1.5 eV": 22, "2 eV": 17, "3 eV": 12, "5 eV": 6.2}, "plasmonic_quality_−ε1/ε2_at_633_nm": 0.14, "colour_CIELAB": {"L*": 78, "a*": 0, "b*": 1, "C*": 1}, "sunlight_absorbed_by_an_opaque_piece_percent": 39, "daylight_through_a_10_nm_film_percent": 25, "width_of_hyperbolic_range_eV": 0.0, "absorption_of_a_small_sphere_in_water_um2_per_um3": {"400 to 700 nm": 17, "700 to 1350 nm": 6.3}, "mean_interband_ε2_from_800_to_2500_nm": 19}, "ground_state": {"method": "r²SCAN", "program": "dft", "energy_above_hull_meV_per_atom": 48, "magnetic_order": "ferromagnetic"}, "notes_on_the_results": {"notes": ["The free electrons' plasma energy is 6.12 eV (6.3 at 21° from c, 6.2 along b and 5.9 at 20° from a). With the transitions between bands, the lowest plasmon lies at 13.74 eV, where the mean ε₁ rises through zero and ε₂, with the free electrons' part, is 1.4.", "Up to 8 eV, the mean ε₂ of the transitions between bands has a local peak of 22 at 1.4 eV. It is already over 1 at 0.3 eV, the lowest energy that is looked at, so no onset is given. A clear window, in which it stays under 1 just above the plasmon, is looked for only where the plasmon lies under 5 eV.", "At 633 nm, by axis, ε is −4.4 + 19i along b, −4.2 + 18i at 18° from c and 1.0 + 16i at 59° from a. Depending on the polarisation, the reflectance runs from 49 to 58%, a contrast of 9 points.", "The absorption of a small sphere of it in water has no strong, clear peak between 0.5 and 5 eV, but rises to 85 μm² per μm³ by 5 eV. The sphere's plasmon needs ε₁ near −3.5 and a small ε₂.", "From 1.85 eV to 2.34 eV, ε₁ is negative for one polarisation and positive for another, and that is the widest of several such stretches. But to count as hyperbolic it has to be larger in size than ε₂ in both, and no such range is 0.05 eV wide. Within that stretch it comes nearest at 2.04 eV, where ε is −3.8 + 18i along b and 1.4 + 17i at 55° from a."]}, "run_times": {"this_property": ["r²SCAN single point with independent-particle optics (5 atoms, 1,440 k-points, 720-point k-mesh for the optics, 78 bands, k·p interpolation between the k-points, spin-polarised): 89 s on 16 vCPUs (AMD EPYC)."]}}